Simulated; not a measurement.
{"formula": "URhSi", "space_group": "Pnma", "property": "electric field gradients and quadrupole couplings", "method": {"name": "r²SCAN", "program": "dft", "known_error": "In our tests on 74 crystals, none a known magnet or with a U, 83 quadrupole couplings lay typically 10% from the measured ones, but small ones can be far off, and in four salts with nearly degenerate d orbitals Fe's Mössbauer splittings were mostly 1.6 to 3 times too large."}, "notes": ["The gradients are for atoms at rest. Vzz is the tensor's principal value of largest size.", "Spin–orbit coupling is left out, which can move the gradients at and beside U. In our tests it moved some heavy elements' by next to nothing, and Bi's in Bi₂Se₃ by over half.", "The gradients are those of the magnetic state, whose order, uneven filling of the orbitals or slight distortion can give a site a gradient or an asymmetry that the structure's symmetry forbids. Where it makes a site's atoms differ, the largest is given.", "The remaining notes are on the crystal's structure and ground state.", "A partly filled 5f shell has several states in r²SCAN, and a calculation can end in one that is up to 0.1 eV per atom above the lowest, with another gap and another ranking of the magnetic orders. In our tests, r²SCAN's volumes for metals with moments on uranium ran from 4% too small to 7% too large.", "DFT can miss strong correlation in the 5f bands of uranium, so the real states at the Fermi level may be quite different.", "r²SCAN can give a metal moments that are too large, or that the real one lacks, and can choose the wrong order."], "caution": "Some of these results are doubtful; see the notes after them.", "structure": {"cell": {"a": 7.245, "b": 4.231, "c": 7.071}, "sites": [["U", "4c", -0.0092, 0.25, 0.1715], ["Rh", "4c", 0.1352, 0.25, 0.5731], ["Si", "4c", 0.296, 0.25, 0.8911]], "relaxed_in": "r²SCAN", "starting_structure": "a calculated one from the Materials Project"}, "values": {"sites": {"U": {"Vzz_1e21_V_per_m2": null}, "Rh": {"Vzz_1e21_V_per_m2": -3.26, "asymmetry": 0.3, "Vzz_axis": "at 61° to its shortest bond (to Si)"}, "Si": {"Vzz_1e21_V_per_m2": 1.59, "asymmetry": 0.8}}}, "ground_state": {"method": "r²SCAN", "program": "dft", "energy_above_hull_meV_per_atom": 15, "magnetic_order": "antiferromagnetic"}, "notes_on_the_results": {"notes": ["In 10²¹ V/m², Vzz comes out as +20.9 (asymmetry 0.63) at U. That isn't given as a value, since the f shell may be partly filled, and this calculation can't be relied on for which of its orbitals are filled.", "By Löwdin's projections, Rh's d orbitals hold 8.24 electrons, and dxy + dx²−y² − (dxz + dyz)/2 − dz² is +0.01, with z along the axis of Vzz. These counts move charge from anions to cations, so they compare only between sites with like neighbours, and to about 0.03 electron. A positive imbalance makes Vzz more positive, but uneven p orbitals, which aren't counted, often outweigh it.", "At Si, a coarser mesh of k-points may change the gradient by up to a quarter, or by 0.04 × 10²¹ V/m² where it is small.", "Where the asymmetry is near 1, Vzz's sign and axis say little.", "The remaining notes are on the crystal's structure and ground state.", "The ground state's moments on uranium are the spins alone, without the orbital moments that spin–orbit coupling brings. The real moments on uranium, and their order, may be quite different, and in many such metals they vanish."]}, "run_times": {"this_property": ["r²SCAN single point with electric field gradients, 2 runs (12 atoms, spin-polarised): 2.0 min (400 k-points) and 3.5 min (882 k-points) on 16 vCPUs (AMD EPYC).", "r²SCAN single point (12 atoms, 400 k-points, spin-polarised): 1.8 min on 16 vCPUs (AMD EPYC).", "Together these used 2.0 vCPU-hours."]}}